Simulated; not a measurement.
{"formula": "Ag3OsI2F6", "space_group": "C2/m", "property": "Bader charges", "method": {"name": "r²SCAN, with Bader's analysis of the density", "program": "our DFT code", "known_error": "In our tests on over 100 crystals, our DFT code's and VASP's mean charges of an element differed by 0.01 e in the median, and by about 0.3 e at most, in perchlorates, where our DFT code's match a calculation with all the electrons."}, "notes": ["Sites are numbered by element in the order of the structure's list, and are given only where an element's atoms differ by 0.05 e or more.", "A Bader charge is not an oxidation state: in a salt it's usually smaller, and in an alloy it also counts how the atoms share the space.", "Our own script averages the atoms' charges, and gives any maximum of the density on a bond between two like atoms of a non-metal or metalloid to those atoms.", "The values leave out spin–orbit coupling.", "The remaining notes are on the crystal's structure and ground state.", "With spin–orbit coupling a gap in r²SCAN is usually too narrow, so it needn't be nearer the real one than the gap without.", "The magnetic orders were compared without spin–orbit coupling, which is strong on Os, and can change which is lowest.", "r²SCAN can choose the wrong magnetic order, or give one to a crystal that really has none."], "caution": "The crystal's structure or ground state is in some doubt; see the notes after the results.", "values": {"mean_charges_e": {"Ag": 0.5, "Os": 2.73, "I": -0.23, "F": -0.63}, "charges_of_unlike_sites_e": {"Ag1": 0.54, "Ag2": 0.48}, "mean_basin_volumes_Å3": {"Ag": 23.2, "Os": 10.6, "I": 39.0, "F": 15.0}}, "structure": {"cell": {"a": 14.021, "b": 7.342, "c": 4.836, "beta": 92.29}, "sites": [["Ag", "2a", 0, 0, 0], ["Ag", "4f", 0.25, 0.25, 0.5], ["Os", "2d", 0, 0.5, 0.5], ["I", "4i", 0.1899, 0, 0.12], ["F", "4i", 0.3888, 0, 0.7091], ["F", "8j", 0.0571, 0.3152, 0.7239]], "relaxed_in": "r²SCAN", "starting_structure": "a calculated one from the Alexandria database"}, "ground_state": {"method": "r²SCAN", "program": "our DFT code", "energy_above_hull_meV_per_atom": 0, "magnetic_order": "antiferromagnetic"}, "notes_on_the_results": {"notes": ["The remaining notes are on the crystal's structure and ground state.", "The ground state's band edges weren't searched for again with spin–orbit coupling, so its gap with that may be too wide.", "Without a U, the gap in r²SCAN of a compound with moments on an open d shell can be several times too narrow."]}, "run_times": {"this_property": ["Our DFT code, r²SCAN single point with Bader charges (24 atoms, 75 k-points, spin-polarised): 55 s on 16 vCPUs (Intel Xeon)."]}}